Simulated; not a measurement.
{"reaction": "Hf(nBu)Cl3 → HfHCl3 + C4H8", "what": "β-Hydride elimination from nBu in butyltrichlorohafnium, in the gas", "ligands": {"nBu": "butyl"}, "about": "Each species is calculated as one uncharged molecule in vacuum, in its lowest form found, whatever its form in a real solid, liquid or vapour. Molecules are chosen to fill series, and some have never been made.", "series": ["β-Hydride elimination from nBu in M(nBu)Cl3, in the gas", "β-Hydride elimination from X in HfCl3X, in the gas"], "method": {"program": "The DFT code, in Gaussian basis sets, with all electrons and scalar relativity (X2C).", "structures": "Shapes, conformers and spins were searched with the learned potential OrbMol-v2. The lowest few of each spin were then relaxed in PBE0-D3(BJ), which also gave the harmonic vibrations. That used x2c-TZVPPall on C and H, and the energies' basis on other atoms.", "energies": "Single points on those structures, each with a search for lower electronic states, in x2c-TZVPPall (quadruple zeta from K on) with added diffuse functions, and with no counterpoise correction. Open shells are unrestricted, and so is a singlet where that lowers it. Each species has the spin that is lowest in ωB97M-V, which is the main method. ωB97M(2) is a double hybrid.", "CCSD(T)": "On restricted Hartree–Fock orbitals, in x2c-TZVPPall, plus MP2's change on going to x2c-QZVPPall with added diffuse functions. Hf to Hg instead have cc-pwCVTZ-PP and cc-pwCVQZ-PP, with core potentials. The valence is correlated, with any shells just under it, and the rest is frozen. It isn't extrapolated to a complete basis.", "thermal_terms": "An ideal gas at 1 bar, of rigid rotors with PBE0-D3(BJ)'s unscaled harmonic vibrations. The entropy of modes under about 100 cm⁻¹ is damped by Grimme's formula. Only one conformer counts, so entropies and free energies of floppy molecules are rough. All the methods share these terms, and the spin–orbit shift.", "charges_and_bond_orders": "Intrinsic charges and spin populations come from the DFT code's own form of intrinsic atomic orbitals, and bond orders are Wiberg–Mayer indices in similar orbitals.", "spin_orbit_coupling": "Its shift is that of self-consistent two-component PBE0, in a triple-zeta basis with spin–orbit core potentials on heavy atoms. A light degenerate radical has its first-order lowering instead, and a free F, Cl or Br atom has its hydride's shift plus that lowering (an atom's from the DFT code's built-in PBE atom)."}, "check_against_measurements": "This kind of step is unchecked, as the check had no such case. On 16 measured enthalpies of reductive elimination (of H2, CH4, SiH4 or a halogen, mostly from groups 13 and 14), ωB97M-V is off by a mean of 11 kJ/mol (3.7%), and passes the marks that were set beforehand.", "check_of_the_search": "Of 139 random reactions that were searched again, with 2.5 times the effort and other random starts, 0 of 263 species and 2 of 32 saddles came out over 4 kJ/mol lower. The largest fall in a barrier was 41 kJ/mol (13%). The reaction enthalpies moved by a mean of 0.1 kJ/mol (0.04%). That leaves out 1 whose repeat hadn't ended.", "products_less_reactants": {"enthalpy_at_298_K_kJ_per_mol": {"ωB97M-V": 128.0, "PBE0-D3(BJ)": 142.4, "r²SCAN-D4": 137.2, "ωB97M(2)": 134.6, "CCSD(T)": 129.1}, "agreement": "The 5 values agree on its sign. They span 14 kJ/mol, or 11% of ωB97M-V's.", "its_parts_kJ_per_mol": {"ωB97M-V electronic energy": 143.3, "spin–orbit shift": 0.0, "PBE0-D3(BJ) zero-point energy": -14.3, "heating to 298 K": -1.0}, "PBE0-D3(BJ)_entropy_at_298_K_J_per_mol_K": 161, "ωB97M-V_Gibbs_energy_at_1_bar_kJ_per_mol": {"298 K": 80, "500 K": 44, "700 K": 8}, "D3(BJ)_dispersion's_part_of_PBE0's_value_kJ_per_mol": 12.6}, "barrier": {"path": "One step, in the reactant's spin, in which a hydrogen moves from the ligand's β carbon to the centre, through a four-membered ring. No other mechanism was searched, and one may be faster.", "search": "It's the lowest found in 24 tries with the learned potential OrbMol-v2, refined in PBE0-D3(BJ). Only the potential's own saddle, which lies close by, was followed downhill to both sides.", "check_against_measurements": "This reaction counts as unchecked, as the check had too few cases like it. A check on 9 measured activation energies (of β-hydride elimination from alkyls of B, Al and Ga, and of the decay of SiH4, Si2H6 and GeH4) missed its marks, as only 5 gave a saddle in PBE0. With ωB97M-V added for such saddles, 9 of the same cases give one, and ωB97M-V is off by a mean of 10 kJ/mol (6.3%), and most on Si2H6, whose saddle lies under its products. Its changes between like molecules are 83% off, and too few are clear for a verdict.", "notes": ["In enthalpy the saddle lies below the separate products, so parting those takes more than this barrier."], "from_the_separate_reactants_to_the_saddle_without_tunnelling": {"enthalpy_at_298_K_kJ_per_mol": {"ωB97M-V": 110.6, "PBE0-D3(BJ)": 114.6, "r²SCAN-D4": 111.3, "ωB97M(2)": 113.2, "CCSD(T)": 115.0}, "agreement": "The 5 values agree on its sign. They span 4 kJ/mol, or 4% of ωB97M-V's.", "its_parts_kJ_per_mol": {"ωB97M-V electronic energy": 122.0, "spin–orbit shift": 0.2, "PBE0-D3(BJ) zero-point energy": -9.1, "heating to 298 K": -2.6}, "PBE0-D3(BJ)_entropy_at_298_K_J_per_mol_K": -18, "ωB97M-V_Gibbs_energy_at_1_bar_kJ_per_mol": {"298 K": 116, "500 K": 118, "700 K": 120}, "D3(BJ)_dispersion's_part_of_PBE0's_value_kJ_per_mol": -6.3}, "saddle_in_PBE0-D3(BJ)": {"imaginary_wavenumber_cm⁻¹": 175, "breaking": [{"bond": "C–H", "length_Å": 1.859, "order": 0.19}, {"bond": "Hf–C", "length_Å": 2.47, "order": 0.35}], "forming": [{"bond": "Hf–H", "length_Å": 1.841, "order": 0.62}], "moving_hydrogen's_intrinsic_charge_e": -0.21, "centre's_intrinsic_charge_e": 1.19, "atoms_Å": "Hf 0.000 0.000 0.000; C -2.012 -1.761 -2.660; C -0.778 -2.605 -2.416; C -0.172 -2.479 -1.050; C -0.884 -2.305 0.107; H -1.778 -0.695 -2.575; H -2.397 -1.930 -3.666; H -2.815 -1.984 -1.957; H -0.015 -2.384 -3.164; H -1.024 -3.669 -2.532; H 0.847 -2.846 -0.965; H 0.586 -0.849 -1.525; H -0.442 -2.573 1.060; H -1.954 -2.150 0.084; Cl -2.198 0.729 0.353; Cl 1.334 -0.377 1.870; Cl 0.964 1.867 -1.015"}}, "rates": {"method": "Transition-state theory for this one path, with no tunnelling or recrossing. It's capped where the step or its reverse would outrun the collisions of hard spheres 5 Å across. It's the forward rate alone, in the high-pressure limit, so a small molecule at a reactor's pressure can be far slower, and a surface far faster. The rates aren't checked against measurements, and an error of 10 kJ/mol changes one 8-fold at 300 °C. The methods share their entropies, whose error can be tenfold too, and isn't in the spread.", "200 °C": {"log10_of_the_rate_per_s": {"ωB97M-V": 0.0, "PBE0-D3(BJ)": -0.5, "r²SCAN-D4": -0.1, "ωB97M(2)": -0.3, "CCSD(T)": -0.5}, "spread_across_methods_in_powers_of_ten": 0.5, "in_ωB97M-V": {"set_by": "the saddle", "ΔH_kJ_per_mol": 110, "log10_of_the_prefactor_of_exp(−ΔH/RT)_per_s": 12.1}}, "300 °C": {"log10_of_the_rate_per_s": {"ωB97M-V": 2.3, "PBE0-D3(BJ)": 1.9, "r²SCAN-D4": 2.2, "ωB97M(2)": 2.0, "CCSD(T)": 1.8}, "spread_across_methods_in_powers_of_ten": 0.4, "in_ωB97M-V": {"set_by": "the saddle", "ΔH_kJ_per_mol": 110, "log10_of_the_prefactor_of_exp(−ΔH/RT)_per_s": 12.3}}, "400 °C": {"log10_of_the_rate_per_s": {"ωB97M-V": 3.9, "PBE0-D3(BJ)": 3.5, "r²SCAN-D4": 3.8, "ωB97M(2)": 3.7, "CCSD(T)": 3.5}, "spread_across_methods_in_powers_of_ten": 0.3, "in_ωB97M-V": {"set_by": "the saddle", "ΔH_kJ_per_mol": 109, "log10_of_the_prefactor_of_exp(−ΔH/RT)_per_s": 12.4}}}, "species": [{"species": "Hf(nBu)Cl3", "name": "butyltrichlorohafnium", "formula": "C4H9Cl3Hf", "spin": "singlet", "starts_relaxed": {"by the learned potential": 32, "by DFT, until clearly higher": 3}, "in_PBE0-D3(BJ)": {"bonds_to_the_centre": [{"ligand": "nBu", "count": 1, "distances_Å": {"Hf–C": 2.161}, "bond_order": 0.91, "relaxed_force_constant_N_per_m": 216, "ligand's_intrinsic_charge_e": -0.29}, {"ligand": "Cl", "count": 3, "distances_Å": {"Hf–Cl": 2.317}, "bond_order": 1.05, "relaxed_force_constant_N_per_m": 245, "ligand's_intrinsic_charge_e": -0.33}], "angles_degrees": {"C–Hf–Cl": [105], "Cl–Hf–Cl": [113, 114]}, "centre's_charge_e": {"intrinsic": 1.29, "Bader": 2.36}, "dipole_moment_D": 1.59, "highest_filled_level_eV": -7.84, "orbital_gap_eV": 6.19, "zero_point_energy_kJ_per_mol": 325.4, "entropy_at_298_K_J_per_mol_K": 482, "strongest_harmonic_infrared_bands_[cm⁻¹,km/mol]": [[384, 71], [393, 78], [3037, 34], [3043, 40], [3117, 75]], "atoms_Å": "Hf 0.000 0.000 0.000; C -0.573 -3.118 -4.681; C -0.715 -3.159 -3.170; C -0.351 -1.836 -2.507; C -0.486 -1.861 -0.984; H 0.454 -2.888 -4.973; H -0.841 -4.074 -5.134; H -1.219 -2.352 -5.116; H -0.081 -3.949 -2.755; H -1.743 -3.419 -2.897; H 0.676 -1.575 -2.787; H -0.985 -1.047 -2.927; H 0.157 -2.642 -0.553; H -1.513 -2.126 -0.693; Cl -1.511 1.528 -0.866; Cl -0.298 -0.407 2.260; Cl 2.203 0.417 -0.583"}}, {"species": "HfHCl3", "name": "trichlorohydridohafnium", "formula": "HCl3Hf", "spin": "singlet", "starts_relaxed": {"by the learned potential": 16, "by DFT, until clearly higher": 3}, "in_PBE0-D3(BJ)": {"bonds_to_the_centre": [{"ligand": "H", "count": 1, "distances_Å": {"Hf–H": 1.811}, "bond_order": 0.86, "relaxed_force_constant_N_per_m": 187, "ligand's_intrinsic_charge_e": -0.29}, {"ligand": "Cl", "count": 3, "distances_Å": {"Hf–Cl": 2.302}, "bond_order": 1.09, "relaxed_force_constant_N_per_m": 259, "ligand's_intrinsic_charge_e": -0.31}], "angles_degrees": {"Cl–Hf–Cl": [113], "Cl–Hf–H": [105]}, "centre's_charge_e": {"intrinsic": 1.22, "Bader": 2.36}, "dipole_moment_D": 0.23, "highest_filled_level_eV": -9.23, "orbital_gap_eV": 7.09, "zero_point_energy_kJ_per_mol": 25.6, "entropy_at_298_K_J_per_mol_K": 350, "strongest_harmonic_infrared_bands_[cm⁻¹,km/mol]": [[384, 103], [529, 183], [1800, 208]], "atoms_Å": "Hf 0.000 0.000 0.000; H 1.319 -0.988 -0.750; Cl 0.841 2.140 0.123; Cl -0.373 -0.956 2.061; Cl -1.790 -0.197 -1.434"}}, {"species": "C4H8", "name": "1-butene", "formula": "C4H8", "smiles": "C=CCC", "spin": "singlet"}], "run_times": ["search over shapes, conformers and spins, with the learned potential OrbMol-v2, 3 runs (5 to 17 atoms): 17 to 106 s each on 4 vCPUs (AMD EPYC).", "PBE0-D3(BJ) relaxations and vibrations, in the DFT code (17 atoms): 662 s on 8 vCPUs (AMD EPYC).", "single points in four functionals, with PBE0's charges and bond orders, in the DFT code, 2 runs (17 atoms): 166 to 241 s each on 8 vCPUs (AMD EPYC).", "PBE0-D3(BJ) relaxations and vibrations, in the DFT code, 2 runs (5 to 12 atoms): 38 to 387 s each on 4 vCPUs (AMD EPYC).", "single points in four functionals, with PBE0's charges and bond orders, in the DFT code, 2 runs (5 to 12 atoms): 33 to 98 s each on 4 vCPUs (AMD EPYC).", "PBE0 single points without and with spin–orbit coupling, in the DFT code, 2 runs (17 atoms): 21 s each on 8 vCPUs (AMD EPYC).", "CCSD(T) in a triple-zeta basis, and MP2 in a quadruple-zeta one, in the DFT code, 2 runs (17 atoms): 331 to 468 s each on 32 vCPUs (AMD EPYC).", "PBE0 single points without and with spin–orbit coupling, in the DFT code, 2 runs (5 to 12 atoms): 5 to 10 s each on 4 vCPUs (AMD EPYC).", "CCSD(T) in a triple-zeta basis, and MP2 in a quadruple-zeta one, in the DFT code (5 atoms): 28 s on 16 vCPUs (AMD EPYC).", "CCSD(T) in a triple-zeta basis, and MP2 in a quadruple-zeta one, in the DFT code (12 atoms): 26 s on 8 vCPUs (AMD EPYC).", "search for the saddle point, with the learned potential OrbMol-v2 (17 atoms): 246 s on 4 vCPUs (AMD EPYC).", "PBE0-D3(BJ) saddle search and vibrations, in the DFT code (17 atoms): 346 s on 8 vCPUs (AMD EPYC)."]}